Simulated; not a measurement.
{"formula": "Cd2(SeO3)F2", "space_group": "Pnma", "property": "refractive index and optical absorption", "method": {"name": "r²SCAN by independent particles, moved to HSE06's gap, without excitons, local fields, phonons or spin–orbit coupling", "program": "dft", "known_error": "In our tests on 54 crystals with direct gaps over 1.2 eV, it missed the refractive index measured below the gap by 3% on average, while Abbe numbers were about a quarter too high, and absorption near the edge was often only half the measured."}, "notes": ["The remaining notes are on the crystal's structure and ground state.", "The gap in r²SCAN is typically 20 to 30% too narrow, by our tests."], "structure": {"cell": {"a": 7.857, "b": 10.605, "c": 5.765}, "sites": [["Cd", "8d", 0.0958, 0.0687, 0.2492], ["Se", "4c", 0.3243, 0.25, 0.8563], ["O", "4c", 0.1798, 0.25, 0.0823], ["O", "8d", 0.0499, 0.6256, 0.4288], ["F", "8d", 0.1564, 0.5522, 0.9361]], "relaxed_in": "r²SCAN", "starting_structure": "a measured one from the Crystallography Open Database"}, "values": {"refractive_index_at_long_wavelengths": 1.76, "electronic_permittivity": 3.08, "refractive_index_at_589_nm": 1.78, "refractive_index_at_589_nm_by_polarisation": {"along a": 1.79, "along b": 1.83, "along c": 1.73}, "birefringence_at_long_wavelengths": 0.092, "birefringence_at_589_nm": 0.1, "abbe_number": 38, "onset_of_direct_absorption_at_1_per_μm_eV": 5.3, "onset_above_band_gap_eV": 0.27, "onset_of_direct_absorption_at_10_per_μm_eV": 5.66, "direct_absorption_at_589_nm_per_μm": 0, "efficiency_of_an_ideal_solar_cell_0.5_μm_thick_by_direct_absorption_percent": 0.0}, "ground_state": {"method": "r²SCAN", "program": "dft", "energy_above_hull_meV_per_atom": 0, "magnetic_order": "none"}, "notes_on_the_results": {"notes": ["Every transition is moved up by 1.01 eV, which makes the least direct gap 5.03 eV, as in HSE06. That is also its band gap.", "The transition across r²SCAN's least direct gap, at Γ, is forbidden or nearly so: its Kane energy 2|p|²/m is under 0.01 eV. The first transition at that point whose mean Kane energy is 1 eV or more lies 1.24 eV higher.", "Some polarisation reaches 1 per μm at 5.27 eV, and at 5.57 eV all of them do, a spread of 0.31 eV. By axis, it is first reached at 5.57 eV along a, 5.44 eV along b and 5.27 eV along c.", "Up to 12 eV, the mean ε₂, smoothed by 0.1 eV, has peaks of 3.2 at 7.0 eV and 2.4 at 9.4 eV.", "The onsets share the error of HSE06's gap. In our tests on crystals other than halides to which it gave 4 to 6 eV, HSE06 missed 14 measured band gaps by 0.4 eV on average, nearly always too narrow, and 28 edges of absorption by as much, either way."]}, "run_times": {"this_property": ["HSE06 single point with band energies (32 atoms, 18 k-points, bands at 6 k-points): 38 s on 16 vCPUs (AMD EPYC).", "r²SCAN single point with independent-particle optics (32 atoms, 36 k-points, 18-point k-mesh for the optics, 277 bands, k·p interpolation between the k-points): 2.5 min on 4 vCPUs (AMD EPYC).", "r²SCAN single point with independent-particle optics (32 atoms, 36 k-points, 1 k-point for the optics, 57 empty bands): 39 s on 4 vCPUs (AMD EPYC).", "Together these used 23 vCPU-minutes."]}}